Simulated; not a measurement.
{"material": "amorphous In₉₅Ga₅ oxide", "nominal_atomic_percent": {"Ga": 2.0, "In": 38.0, "O": 60.0}, "how_its_cells_were_made": "The learned potential PET-MAD-S 1.6 cooled 6 melts of about 100 atoms (starting temperature 3300 to 3600 K) at 72 to 240 K/ps, with its pressure corrected to DFT's, to 45% of their starting temperature, and then to 300 K in a few ps. VASP, in r²SCAN+rVV10 without spin, then relaxed each glass's atoms and volume at 0 K. Springs kept the hot anions from pairing. So fast a quench leaves more disorder than a real glass has, and the composition may really crystallise or unmix.", "cell": "Number 2 of 6. One cell's values scatter about the glass's.", "atoms_in_the_cell": {"Ga": 2, "In": 38, "O": 60}, "structure": {"method": "A learned potential's quench, last relaxed in r²SCAN+rVV10 by our DFT code.", "cubic_cell_side_angstrom": 11.091, "positions_angstrom": {"Ga": [[3.36, 5.41, 1.9], [10.33, 0.44, 2.94]], "In": [[8.77, 0.32, 5.74], [6.34, 8.81, 2.67], [5.58, 10.19, 5.67], [0.99, 2.75, 6.01], [7.21, 1.83, 9.11], [11.0, 8.3, 9.78], [10.05, 6.09, 7.88], [6.91, 1.14, 2.8], [9.09, 3.48, 6.79], [9.1, 7.1, 2.28], [0.37, 5.89, 4.35], [3.83, 2.96, 10.66], [3.72, 1.7, 4.75], [6.29, 2.94, 5.43], [3.6, 10.96, 2.05], [3.92, 2.29, 7.77], [9.02, 10.56, 0.5], [2.37, 10.36, 7.1], [3.49, 8.25, 11.05], [3.12, 8.55, 4.32], [5.71, 10.81, 10.67], [8.14, 9.21, 8.27], [6.42, 4.86, 8.33], [0.73, 5.63, 0.45], [10.34, 0.27, 8.36], [8.66, 4.06, 0.34], [10.75, 8.86, 5.34], [0.61, 3.17, 9.43], [1.28, 2.82, 2.21], [1.68, 0.16, 10.48], [3.98, 5.45, 5.21], [9.14, 3.66, 3.64], [5.2, 7.92, 8.03], [6.18, 4.51, 2.43], [7.04, 7.44, 10.89], [0.79, 8.71, 1.78], [7.14, 6.71, 5.5], [2.65, 5.5, 8.79]], "O": [[7.77, 7.67, 3.78], [5.17, 8.44, 4.4], [4.25, 3.55, 5.87], [2.55, 1.51, 1.17], [10.92, 7.89, 3.44], [8.13, 0.41, 7.87], [5.16, 1.52, 9.57], [8.16, 5.52, 6.96], [6.16, 6.56, 9.32], [10.03, 5.34, 2.88], [7.66, 5.8, 1.14], [10.54, 2.24, 2.85], [2.51, 1.83, 9.4], [3.44, 7.41, 9.09], [4.6, 5.69, 3.23], [8.07, 8.71, 1.18], [7.32, 3.72, 9.96], [2.11, 4.32, 10.5], [9.63, 9.92, 9.77], [1.99, 2.63, 4.17], [10.41, 1.72, 6.84], [10.0, 4.09, 8.55], [2.46, 1.28, 6.56], [1.47, 9.12, 10.91], [1.72, 3.96, 7.61], [3.86, 10.84, 4.13], [10.59, 4.11, 5.3], [4.23, 9.55, 7.11], [3.7, 10.4, 11.0], [10.97, 1.31, 10.07], [4.52, 4.17, 1.09], [7.76, 3.1, 2.04], [5.22, 1.19, 6.31], [7.53, 0.73, 10.86], [6.41, 9.21, 9.55], [2.73, 9.08, 2.35], [10.65, 6.9, 6.06], [2.34, 6.57, 4.75], [10.43, 10.82, 4.58], [5.33, 6.19, 6.61], [11.06, 10.64, 1.49], [5.71, 10.77, 1.81], [7.13, 10.86, 4.52], [6.85, 8.57, 6.72], [5.34, 7.97, 0.97], [7.11, 4.72, 4.39], [1.64, 4.83, 2.38], [1.04, 10.21, 8.6], [9.7, 9.75, 6.89], [7.04, 3.09, 7.38], [8.31, 2.29, 5.04], [4.39, 4.12, 8.8], [5.43, 2.43, 3.5], [9.08, 7.47, 9.12], [1.66, 9.29, 5.54], [10.61, 7.33, 0.7], [0.67, 6.4, 9.24], [8.62, 0.21, 2.35], [2.52, 6.71, 0.92], [10.68, 3.89, 0.28]]}}, "density": {"method": "The volume that VASP's r²SCAN+rVV10 gave after the learned potential's quench.", "known_error": "It was 4% from the measured density (root mean square) in 45 oxide glasses and dense films.", "g_per_cm3": 6.65}, "thermal_conductivity": {"method": "Calculated by the harmonic theory of Allen and Feldman, in r²SCAN+rVV10 without spin, by our plane-wave PAW DFT code. That relaxed the cell's atoms again at its volume, to 0.003 eV/Å, and found its force constants by perturbation theory, at 500 eV and Γ. They were interpolated to 4×4×4 wavevectors, with the long-ranged forces of the Born charges. A mode's diffusivity sums its couplings to the others by the heat flux, and we gave that sum's delta function a Gaussian's standard deviation of 0.99 meV, which is four spacings of the lower half of the modes. The modes have Bose–Einstein statistics, and the structure is frozen at every temperature. Anharmonicity, the long free paths of sound waves, any electrons' heat and a film's interfaces are left out.", "known_error": "It usually reads low, and it failed its check on films. For about 55 bulk oxide glasses at room temperature, it gave a median 0.8 of the measured value, and 0.65 to 1.1 for eight in ten. About a quarter of those were measured as diffusivities, which we multiplied by our own heat capacities. For 19 oxide and nitride films the median was 0.8 too, but that range was 0.5 to 1.6, and it predicted the changes between one laboratory's films no better than assuming none. In–Zn and In–Ga–Zn oxides read 0.45 to 0.75, and no oxide of Hf or Zr could be checked. Other temperatures are nearly unchecked, and the cold values can be much lower still, as Si₃N₄'s was at 100 K.", "at_300_k_w_per_m_k": 0.739, "along_x_y_and_z_at_300_k_w_per_m_k": [0.767, 0.722, 0.726], "by_temperature_w_per_m_k": {"100 K": 0.43, "150 K": 0.556, "200 K": 0.641, "250 K": 0.699, "300 K": 0.739, "400 K": 0.785, "500 K": 0.811, "600 K": 0.825}}, "dielectric_response": {"method": "Perturbation theory in r²SCAN+rVV10 by our DFT code, on a shifted 2×2×2 mesh, with the ions' part from the harmonic modes at Γ. One soft mode can dominate that part in a cell.", "known_error": "These weren't themselves checked against measurements. In 356 oxide cells both constants were a median 2% above those of a method in VASP, whose static constant erred by about 25% against measured oxides. That one was 1.6 to 1.8 times too high for five of nine films with much La or Zr, and only 0.4 to 0.6 of the four highest measured constants, those of Nb₂O₅, SrTa₂O₆, LaLuO₃ and a bismuth borate.", "electronic_dielectric_constant": 4.43, "static_dielectric_constant": 17.9, "mean_born_charges_e": {"Ga": 2.76, "In": 3.23, "O": -2.14}}, "notes_on_the_results": {"remarks": ["3 of the 6 melts showed Bragg peaks at first, and ended amorphous only when cooled again, faster."]}, "run_times": ["r²SCAN+rVV10 relaxation, perturbation theory with a field and Allen–Feldman sums in our DFT code (100 atoms): 1,053 s on 16 vCPUs (Intel Xeon)."]}